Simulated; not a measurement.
{"formula": "BaPdSi3", "space_group": "I4mm", "property": "electric field gradients and quadrupole couplings", "method": {"name": "r²SCAN", "program": "our DFT code", "known_error": "In our tests on 74 crystals, 83 quadrupole couplings of various elements lay typically 10% from the measured ones, and within 25% four times in five, though small ones can be far off."}, "notes": ["The gradients are for atoms at rest. Vzz is the tensor's principal value of largest size. A coupling is the size of eQVzz/h, for the isotope's tabulated quadrupole moment Q (Stone, IAEA, INDC(NDS)-0833, 2021). A site's number counts its element's sites in the structure's order.", "The gradient at Pd is what is left of large parts that cancel. In our repeats of gradients over 0.3 × 10²¹ V/m² that passed our other checks, our DFT code's and VASP's sizes differed by over a quarter at 3 of 36 sites of Pd and 12 of 55 of Pt."], "caution": "Some of these results are doubtful; see the notes after them.", "structure": {"cell": {"a": 4.408, "c": 10.272}, "sites": [["Ba", "2a", 0, 0, 0], ["Pd", "2a", 0, 0, 0.3532], ["Si", "2a", 0, 0, 0.6144], ["Si", "4b", 0, 0.5, 0.2455]], "relaxed_in": "r²SCAN", "starting_structure": "a calculated one from the Materials Project"}, "values": {"sites": {"Ba": {"Vzz_1e21_V_per_m2": 3.14, "asymmetry": 0.0, "Vzz_axis": "along c (towards a neighbouring Pd)", "isotope": "137Ba", "quadrupole_coupling_size_MHz": 17.9, "highest_NQR_line_MHz": 8.96}, "Pd": {"Vzz_1e21_V_per_m2": -1.11, "asymmetry": 0.0, "isotope": "105Pd", "quadrupole_coupling_size_MHz": 17.7, "highest_NQR_line_MHz": 5.3}, "Si1": {"Vzz_1e21_V_per_m2": -1.91, "asymmetry": 0.0}, "Si2": {"Vzz_1e21_V_per_m2": 3.81, "asymmetry": 0.82}}}, "ground_state": {"method": "r²SCAN", "program": "our DFT code", "energy_above_hull_meV_per_atom": 28, "magnetic_order": "none"}, "notes_on_the_results": {"notes": ["At Pd, Si1 and Si2, a coarser mesh of k-points may change the gradient by up to a quarter, or by 0.04 × 10²¹ V/m² where it is small.", "Where the asymmetry is near 1, Vzz's sign and axis say little."]}, "run_times": {"this_property": ["Our DFT code, r²SCAN single point with electric field gradients, 2 runs (5 atoms): 15 s (2,025 k-points) and 28 s (4,000 k-points) on 4 vCPUs (AMD EPYC)."]}}